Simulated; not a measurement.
{"formula": "Cs2Sn(NH2)6", "space_group": "P-3", "property": "spin–orbit splittings at the band edges", "method": {"name": "r²SCAN with spin–orbit coupling", "program": "dft", "known_error": "In our tests on 11 semiconductors with no atom heavier than tellurium, r²SCAN's split-off energies were typically 5% under the measured ones (in Carrier and Wei, arXiv:cond-mat/0403409), while its gaps are usually too narrow, and its spin splittings have had only one test against measurement (Sakano et al., arXiv:1205.3005)."}, "notes": ["The bands, and so the gap, were made self-consistent with spin–orbit coupling, with no atom moved.", "The crystal has an inversion, which with time reversal keeps every level twofold, so no band's spins are split.", "The remaining notes are on the crystal's structure and ground state.", "The gap in r²SCAN+rVV10 is typically 20 to 30% too narrow, by our tests."], "structure": {"cell": {"a": 6.869, "c": 5.554}, "sites": [["Cs", "2d", "1/3", "2/3", 0.2402], ["Sn", "1a", 0, 0, 0], ["N", "6g", 0.1071, 0.3028, 0.7824], ["H", "6g", 0.0682, 0.2584, 0.6064], ["H", "6g", 0.1269, 0.7226, 0.7853]], "relaxed_in": "r²SCAN+rVV10", "starting_structure": "a calculated one from the Materials Project"}, "values": {"r²SCAN_gap_without_the_coupling_eV": 3.43, "r²SCAN_gap_with_the_coupling_eV": 3.41, "valence_top_at": "Γ", "conduction_bottom_at": "Γ", "valence_spin_splitting_meV": 0, "valence_spin_splitting_coefficient_α_eV_Å": 0, "conduction_spin_splitting_meV": 0, "conduction_spin_splitting_coefficient_α_eV_Å": 0}, "ground_state": {"method": "r²SCAN+rVV10", "program": "dft", "energy_above_hull_meV_per_atom": 0, "magnetic_order": "none"}, "notes_on_the_results": {"notes": ["Without the coupling, neither edge is a threefold level that lies clear of the other bands, so no split-off energy is given."]}, "run_times": {"this_property": ["r²SCAN single point (21 atoms, 4×4×4 k-mesh): 10 s on 4 vCPUs (AMD EPYC).", "r²SCAN single point (21 atoms, 180 k-points): 7 s on 16 vCPUs (AMD EPYC).", "r²SCAN single point with band energies (21 atoms, 4×4×4 k-mesh, bands at 62 k-points): 8 s on 16 vCPUs (AMD EPYC).", "r²SCAN single point with band energies (21 atoms, 4×4×4 k-mesh, bands at 3 k-points): 8 s on 4 vCPUs (AMD EPYC).", "r²SCAN+SOC single point with band energies (21 atoms, 4×4×4 k-mesh, with a search for the band edges over many further k-points): 7 s on 16 vCPUs (AMD EPYC).", "Together these used 7.1 vCPU-minutes."]}}